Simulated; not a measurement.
{"formula": "CuMgPdF6", "space_group": "P4_2nm", "property": "relaxed structure and formation energy", "method": {"name": "r²SCAN+U (U = 3 eV on Cu)", "program": "dft", "known_error": "On oxides, oxysalts and halides of mono- and divalent Cu in our tests, each left out of the fit of its elements' energies, it missed measured formation enthalpies by 0.02 eV per atom on average. Its competing phases and elements may have used any of our builds. Put on one zero, their energies agreed within 0.13 meV per atom in nine of ten, but about one magnetic run in fifty ended in another state."}, "notes": ["A learned potential took the relaxation's first steps, and DFT finished it. No distortion of lower symmetry was looked for, except any that an order of spins or orbitals brings, so the crystal may be unstable against one.", "The hull is built from a list of measured and predicted phases of these elements, in the same method. Most of those were relaxed by a learned potential and then loosely by DFT, which in a few left the potential's cell as it was.", "The energies of the metals with a U, and of O₂, F₂ and Cl₂, each have a shift that is fitted to measured formation enthalpies.", "A label such as F1 counts that element's sites, in the structure's order.", "Our list of phases has no other structure of this formula, so none was compared.", "r²SCAN+U can choose the wrong magnetic order, or give one to a crystal that really has none.", "Where Cu is beyond divalent, the gap and the moments can be false: r²SCAN with a U gave both to LaCuO₃, whose films are paramagnetic metals (Wang et al., arXiv:2504.07369, 2025)."], "caution": "Some of these results are doubtful; see the notes after them.", "values": {"formation_energy_eV_per_atom": -2.352, "energy_above_hull_meV_per_atom": 33, "band_gap_eV": 1.59, "gap_is_direct": false, "least_direct_gap_eV": 1.73, "density_g_per_cm3": 4.74, "volume_Å3_per_atom": 12.0, "magnetic_order": "antiferromagnetic", "kind_of_order_is_decided_in_this_method": false, "net_moment_μB_per_formula_unit": 0.0, "dimensions_of_bonding": 3, "is_polar": true, "nearest_neighbours_Å": {"Cu–F": 1.94, "Mg–F": 1.96, "Pd–F": 2.11}, "neighbours": {"Cu": "6 F (2 at 1.94, 2 at 2.06 and 2 at 2.08 Å) [CuF₆ octahedron, angles 72 to 102°]", "Mg": "6 F (2 at 1.96, 2 at 1.99 and 2 at 2.06 Å) [MgF₆ octahedron, angles 76 to 99°]", "Pd": "6 F (2 at 2.11, 2 at 2.17 and 2 at 2.22 Å) [PdF₆ octahedron, angles 79 to 101°]", "F1": "1 Mg at 1.99 Å, 1 Cu at 2.08 Å and 1 Pd at 2.11 Å", "F2": "1 Cu at 1.94 Å, 1 Mg at 2.06 Å and 1 Pd at 2.22 Å", "F3": "1 Mg at 1.96 Å, 1 Cu at 2.06 Å and 1 Pd at 2.17 Å"}, "shortest_distances_of_other_pairs_Å": {"Cu–Pd": 3.2, "Mg–Pd": 3.22, "Cu–Mg": 3.24}, "lowest_mixture_of_other_formulas": [{"formula": "CuF2", "space_group": "P2_1/c", "share_of_atoms": 0.333, "formation_energy_eV_per_atom": -1.878, "structure_is_from": "the Materials Project"}, {"formula": "MgF2", "space_group": "P4_2/mnm", "share_of_atoms": 0.333, "formation_energy_eV_per_atom": -3.849, "structure_is_from": "the Materials Project"}, {"formula": "PdF2", "space_group": "Pa-3", "share_of_atoms": 0.333, "formation_energy_eV_per_atom": -1.426, "structure_is_from": "the Materials Project"}], "energy_above_that_mixture_meV_per_atom": 33}, "structure": {"cell": {"a": 4.726, "c": 9.67}, "sites": [["Cu", "2a", 0, 0, 0], ["Mg", "2a", 0, 0, 0.3356], ["Pd", "2a", 0, 0, 0.669], ["F", "4c", 0.1838, 0.1838, 0.174], ["F", "4c", 0.2104, 0.2104, 0.4913], ["F", "4c", 0.2073, 0.2073, 0.8421]], "relaxed_in": "r²SCAN+U (U = 3 eV on Cu)", "before_relaxation": {"source": "a calculated one from the Alexandria database", "space_group": "P4_2nm", "cell": {"a": 4.808, "c": 9.76}, "sites": [["Cu", "2a", 0, 0, 0], ["Mg", "2a", 0, 0, 0.3338], ["Pd", "2a", 0, 0, 0.6666], ["F", "4c", 0.1853, 0.1853, 0.17], ["F", "4c", 0.202, 0.202, 0.4886], ["F", "4c", 0.205, 0.205, 0.8401]]}}, "notes_on_the_results": {"notes": ["Through its 6 F, Cu shares edges with 1 Mg and 1 Pd, and corners with 4 Mg and 4 Pd. Through its 6 F, Mg shares edges with 1 Cu and 1 Pd, and corners with 4 Cu and 4 Pd. Through its 6 F, Pd shares edges with 1 Cu and 1 Mg, and corners with 4 Cu and 4 Mg.", "The formation energy is relative to Cu's fitted energy, hcp Mg, fcc Pd (ferromagnetic in r²SCAN, unlike the real metal; the moments lower that metal by about 10 meV per Pd atom) and F₂'s fitted energy.", "The PdF₂ in the mixture lies 2 meV per atom below its usual form, which is in space group P4_2/mnm (COD 2310524).", "The magnetic order is undecided, since the lowest states are too close to rank with confidence.", "Occupations of the d shells' natural orbitals, out of 1 for each spin, with U = 3 eV on Cu: Cu, majority 1.00, 0.99 × 4 and minority 1.00 × 3, 0.99, 0.18.", "The electrons with a U may settle in several states, and this is the lowest that a search found in this cell.", "The band gap is indirect, from R to M. The least direct gap lies at a point near k = (0.27, 0.27, 0.06). Here k is in the reciprocal axes of the conventional cell.", "The crystal has moments on Pd, which has no U, and in our tests on such compounds the gap in r²SCAN+U was typically a third of HSE06's."]}, "run_times": {"relaxation_and_ground_state": ["The learned potential PET-MAD, first guess at the structure, which DFT may not use (18 atoms): 12 s on 4 vCPUs (AMD EPYC).", "r²SCAN+U single point, 18 runs: from 14 s (18 atoms, 75 k-points, light settings) to 44 s (18 atoms, 192 k-points, spin-polarised) on 4 vCPUs (AMD EPYC), summing to 8.3 min.", "r²SCAN+U single point, 6 runs (spin-polarised): from 14 s (36 atoms, 32 k-points, light settings) to 21 s (18 atoms, 192 k-points) on 16 vCPUs (AMD EPYC), summing to 1.8 min.", "r²SCAN+U search for the lowest filling of the orbitals, 2 runs (18 atoms, 18 k-points, spin-polarised, light settings): 19 s to 3.4 min each on 4 vCPUs (AMD EPYC).", "r²SCAN+U relaxation, 3 runs (18 atoms, spin-polarised): from 16 s (75 k-points, 4 steps) to 21 s (100 k-points, 6 steps) on 16 vCPUs (AMD EPYC), summing to 54 s.", "r²SCAN+U single point with band energies, 6 runs (18 atoms, 192 k-points, spin-polarised): from 21 s (bands at 6 k-points) to 51 s (bands at 44 k-points) on 16 vCPUs, summing to 3.0 min.", "Together these used 2.3 vCPU-hours."]}}